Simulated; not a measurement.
{"formula": "KCuF3", "space_group": "I4/mcm", "property": "the electronic and static permittivities, Born charges and optical vibrations at Γ", "method": {"name": "the dielectric response, starting from the crystal as relaxed in HSE06+D3", "program": "our DFT code", "run_in": "HSE06+D3", "as_run": ["Our DFT code calculated the response to a field and the vibrations at Γ by perturbation theory in HSE06+D3, for the relaxed crystal, in its magnetic order. The force constants come from a coarser k-mesh than usual, on which soft polar vibrations come out too soft."], "by_quantity": ["birefringence: HSE06+D3, of the electrons alone, at long wavelengths; in size", "refractive index: HSE06+D3, of the electrons alone, at long wavelengths"], "in_general": "Perturbation theory gives the electronic permittivity and, except in most magnets, the Born charges. Where it can't take the ground state's functional, another stands in. Harmonic vibrations give the ions' part. Against measurements, r²SCAN's electronic permittivity was typically 5% off (HSE06's 2%), at worst 31% high or 66% low, and the top frequency 3%. Across 120 crystals, r²SCAN's static permittivity was typically 4% off below 20, and 21% above. Our DFT code gives the electrons' response and force constants. A repeat uses VASP. Our own scripts take slopes where runs give only forces or Berry phases, impose symmetry and sum rules, find the modes, and apply Gonze and Lee's formulas."}, "notes": ["Our DFT code calculated the response to a field and the vibrations at Γ by perturbation theory in HSE06+D3, for the relaxed crystal, in its magnetic order. The force constants come from a coarser k-mesh than usual, on which soft polar vibrations come out too soft."], "caution": "Some of these results are doubtful; see the notes after them.", "structure": {"cell": {"a": 5.835, "c": 7.798}, "sites": [["K", "4a", 0, 0, 0.25], ["Cu", "4d", 0, 0.5, 0], ["F", "4b", 0, 0.5, 0.25], ["F", "8h", 0.2275, 0.7275, 0]], "relaxed_in": "HSE06+D3", "starting_structure": "a measured one from the Crystallography Open Database"}, "values": {"electronic_permittivity": 2.34, "static_permittivity": 7.3, "refractive_index": 1.529, "birefringence": 0.025, "lowest_optical_vibration_at_Γ_in_cm⁻¹": 18, "highest_vibration_at_Γ_without_the_longitudinal_shift_in_cm⁻¹": 561, "highest_vibration_at_Γ_with_the_longitudinal_shift_in_cm⁻¹": 565}, "notes_on_the_results": {"notes": ["Electronic permittivity ε∞, with the ions held: 2.31 in the plane of a and b and 2.39 along c, with a mean of 2.34. Well below the gap and above the vibrations, the mean gives a refractive index of 1.529, and the birefringence is 0.025, with the higher index for a field along c.", "Born charges in e, as means over directions: K +1.20, Cu +2.18 (principal values +1.94, +2.28 and +2.31), F1 −1.11 (principal values −1.81, −0.77 and −0.77), F2 −1.13 (principal values −1.69, −0.86 and −0.84).", "Static permittivity, with the ions free and the cell held: 7.57 in the plane of a and b and 6.63 along c, with a mean of 7.26. Of the 4.92 that the ions add to the mean, 1.84 comes from the vibration at 124 cm⁻¹ (kinetic energy 72% K, 18% F and 10% Cu), 1.06 from that at 192 cm⁻¹ (59% Cu and 41% F) and 0.65 from that at 127 cm⁻¹ (75% K, 14% Cu and 10% F). The polar vibrations' mean frequency, weighted by what each adds and taken over inverse squares, is 154 cm⁻¹.", "Optical vibrations at Γ, without the longitudinal shift, run from 18 to 561 cm⁻¹, and number 27. The lowest one's kinetic energy is 99% F, and the highest one's 100% F. With the field that a long polar wave brings, the highest frequency in any direction is 565 cm⁻¹, and that vibration's kinetic energy is 78% F and 21% Cu.", "The lowest frequency is too near zero to tell whether the crystal would distort, since for such a vibration a real one under 20 cm⁻¹ can't be told from an imaginary one."], "on_the_method": {"caveats": ["The lowest frequency is too near zero to tell whether the crystal would distort, since for such a vibration a real one under 20 cm⁻¹ can't be told from an imaginary one."]}}, "run_times": {"this_calculation": ["Our DFT code, HSE06+D3 DFPT Γ-point phonons with their ground state (20 atoms, 3×3×3 k-mesh, spin-polarised): 33 min on 32 vCPUs (Intel Xeon).", "Our DFT code, HSE06 single point (20 atoms, 36 k-points, spin-polarised): 21 s on 16 vCPUs (AMD EPYC).", "Our DFT code, HSE06 DFPT permittivity and Born charges with their ground state (20 atoms, 36 k-points, spin-polarised): 9.4 min on 32 vCPUs (Intel Xeon).", "Together these used 23 vCPU-hours."]}}